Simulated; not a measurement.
{"formula": "CaAg2SiSe4", "space_group": "I222", "property": "lattice thermal conductivity", "of": {"temperature_K": 300}, "method": {"name": "harmonic phonons by finite displacements in r²SCAN+rVV10", "program": "Our DFT code for the forces and phonopy 4.13 for the interpolation, with our own scripts for the force constants and sums", "known_error": "In our tests of r²SCAN, 11 of 136 crystals with a measured structure had an imaginary mode, and in 7 crystals whose lowest mode was at 20i to 73i cm⁻¹, VASP's lay within 9 cm⁻¹ of it."}, "notes": ["Wavevectors q are in the reciprocal axes of the conventional cell.", "The remaining notes are on the crystal's structure and ground state.", "r²SCAN+rVV10 puts Cu's and Ag's filled d levels too high, so such a compound's gap is typically 0.6 to 1.1 eV too narrow, and can close."], "caution": "Some of these results are doubtful; see the notes after them.", "structure": {"cell": {"a": 7.099, "b": 7.331, "c": 7.322}, "sites": [["Ag", "4g", 0, 0.2983, 0], ["Ca", "2b", 0.5, 0, 0], ["Si", "2c", 0, 0, 0.5], ["Se", "8k", 0.1851, 0.1773, 0.318]], "relaxed_in": "r²SCAN+rVV10", "starting_structure": "a calculated one, made by putting other elements into a structure from the Materials Project or the Crystallography Open Database and relaxing it with the learned potential PET-OMat"}, "values": {"conductivity_W_per_m_K": null}, "ground_state": {"method": "r²SCAN+rVV10", "program": "our DFT code", "energy_above_hull_meV_per_atom": 42, "magnetic_order": "none"}, "notes_on_the_results": {"notes": ["No conductivity was calculated, since the Boltzmann equation needs every phonon to be real.", "There are imaginary modes at 2 of the 5 wavevectors that were calculated. The lowest calculated mode is 38i cm⁻¹ at the zone-boundary point q = (0, 0, 1). It has 54% of its kinetic energy on Se and 40% on Ca. Ca moves furthest. So the crystal would distort at 0 K, unless zero-point motion prevents it. Heat can make such a structure stable, which harmonic phonons can't show."]}, "run_times": {"this_property": ["Our DFT code, r²SCAN+rVV10 single point (8 atoms, 256 k-points): 23 s on 4 vCPUs (AMD EPYC).", "Our DFT code, r²SCAN+rVV10 single point, 57 runs: from 14 s (8 atoms, 256 k-points) to 45 s (16 atoms, 128 k-points) on 16 vCPUs, summing to 27 min.", "Our DFT code, r²SCAN DFPT permittivity and Born charges with their ground state (8 atoms, 108 k-points, 500-point k-mesh for the density and further k-points of its own for the field's response): 6.2 min on 4 vCPUs (Intel Xeon Platinum 8259CL).", "phonopy, phonon spectrum and thermal properties from given force constants (8 atoms): 2 s on 4 vCPUs (AMD EPYC).", "phonopy, phonon density of states from given force constants (8 atoms): 2 s on 4 vCPUs (AMD EPYC).", "Together these used 7.8 vCPU-hours."]}}